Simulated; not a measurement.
{"property": "core-level binding energies and their shifts (XPS)", "surface": "amorphous Al₂O₃ with 7.2 F per nm²", "species": "SiH3(NiPr2) ((diisopropylamino)silane), adsorbed whole. Its N is bonded to 1 Al of the surface. Within the slab 1 Al–O bond opened.", "structure_from": "r²SCAN+rVV10 in our DFT code relaxed it, after a search with a learned potential. It's the lowest structure found in which the adsorbate stays whole, and its reactions, which may lead lower, weren't searched for. In that functional it lies at -1.28 eV from the clean slab and the free adsorbate.", "slab": "The slab was cut from a glass that the learned potential PET-MAD-S 1.6 quenched from the melt, and that r²SCAN+rVV10 relaxed to zero stress. Its lower part is held, and carries three split water molecules. That potential placed the water, and annealed the slab, and r²SCAN+rVV10 then chose among several forms. The top's F atoms took the places of the hydroxyls from four split water molecules. Here its cell has 36 Al, 53 O, 8 F, 23 H, Si, 6 C and N in all, on 1.11 nm², which makes 0.90 of the added species per nm². This is one patch of 1.1 nm² of one glass, whose sites differ from each other and from other patches'. The clean face is metastable, as a rearranged form of a slab of 103 atoms lies about 1.2 eV lower in r²SCAN+rVV10.", "definition": "A binding energy is the energy that takes one electron out of that atom's core shell, with the other electrons relaxed and the nuclei held, as in the main line of an X-ray photoelectron spectrum (XPS). It counts from the clean face's vacuum level, with the substrate's own lines held where they are on the clean face, as spectra are aligned in practice. A measured spectrum counts from the sample's Fermi level, and so lies several eV lower, so it's the distances between the lines here, the substrate's included, that compare with one. A shift is this line less the other, so that a positive one is a higher binding energy. Its initial-state part is the change in the depth of the shell's Kohn–Sham level without a hole, and its final-state part is the rest, which is negative where the hole is better screened. Satellites, multiplets and vibrations are left out.", "method": "Plane-wave PAW DFT in VASP 6.6.1, in r²SCAN, HSE06 and PBEsol, all on that one structure, with a cutoff of 450 eV, real-space projectors, Gaussian smearing of 0.05 eV, the Γ point, and the Coulomb kernel cut off across the vacuum. The PAW files are Al_GW, O, F, H, Si_GW, C and N_GW. Each energy is the difference of two self-consistent total energies, with and without the hole (ΔSCF). The hole is spherical and has no spin, and the rest of the core is frozen. The runs have no spin. The electron leaves the slab. Our own classical correction turns the thin slab, with a hole in every cell, into a thick solid with one hole. It treats the hole as a charge in a layered dielectric (after Komsa and Pasquarello, Phys. Rev. Lett. 110, 095505, 2013), whose permittivity is the slab's own answer to a field in r²SCAN. With a hole the bands' fillings are held, with few or no empty bands, so VASP's warnings of too few bands and of their order are expected. The energy is minimised until a step gains under 3 meV, or for at most 16 steps (twice, if those still gain over 30), in PBEsol from the ground state's orbitals, and then in each other functional from the last one's. That aims at the state which grows out of the ground state, though where the hole pulls an empty level down, electrons can drift into it. Charges are Bader's, from critic2, and count the hole's own. They're only a rough guide to a shift, since a hole makes its atom's basin swell, and the border between two atoms of one element moves easily. So a species' gain of Bader electrons overstates what the hole draws from the slab, most of all where its atom is bonded to the surface. A bond here is a distance within about 0.4 Å of the sum of two covalent radii.", "scale": "The calculation gives only differences, so each functional is made to match one measured line of each element, which no shift depends on: Si 2p3/2 at 107.1 eV in SiH4 gas (our estimate from the 107.3 eV that Ozaki et al., 2016 give for Si 2p, which we take for the doublet's centre); N 1s at 405.52 eV in NH3 gas (as given by Jana and Herbert, 2023); C 1s at 290.84 eV in CH4 gas (as given by Wang and Chong, 2025); Al 2p3/2 at 72.7 eV from the Fermi level in aluminium (as given by Preobrajenski et al., 2021), with HSE06 made to match r²SCAN on AlCl3 gas instead; O 1s at 539.9 eV in H2O gas (as given by Ozaki et al., 2016). ", "known_errors": "Our lab check was on OH, water and small molecules on oxides, half of them on TiO₂. r²SCAN missed 14 measured shifts between two lines of one element in one sample by 0.30 eV on average, or 11% of their mean size (HSE06 by 0.31 eV and PBEsol by 0.29 eV), and by 1.1 at most, and had the right sign in 14 of the 14 of 0.2 eV or more. It missed 4 distances between lines of unlike elements by 0.34 eV on average, or 0.16% (HSE06 by 0.26 eV and PBEsol by 0.53 eV), and by 0.5 at most. That met our own marks. It had no case like this one, with such a species on this sort of substrate, so these values' errors may be larger. The scale of Al is set in a metallic crystal, and carries over to other materials less well. On such scales r²SCAN's binding energies of gases were off from measurements by -0.1 to +0.1 eV for Sn, -1.2 to -0.3 eV for Ti, -1.1 to -0.3 eV for Cr, +0.3 to +0.4 eV for Fe and +0.2 to +0.9 eV for Co (at most 0.3%), and no other element was tested. A distance between such a line and another element's has that error too, and shifts between like compounds should be surer. On the molecules by which we chose the PAW files, r²SCAN's shifts differed on average from those of all-electron PySCF, whose whole core relaxes, by 0.18 eV for Si (7%; 6 molecules; 0.11 eV in the final-state part alone), 0.04 eV for N (1%; 8 molecules; 0.02 eV in the final-state part alone), 0.05 eV for C (1%; 10 molecules; 0.03 eV in the final-state part alone), 0.15 eV for Al (6%; 6 molecules; 0.09 eV in the final-state part alone) and 0.03 eV for O (2%; 8 molecules; 0.05 eV in the final-state part alone). In tests on a few insulators and semiconductors, a line moved by 0.03 eV on average and 0.16 at most with the holes twice as far apart, at the same coverage (21 holes, in PBEsol); by 0.03 eV on average and 0.10 at most with a thicker slab (9 holes, in PBEsol); by 0.01 eV on average and 0.08 at most with a finer k-mesh (15 holes, in PBEsol); by 0.03 eV on average and 0.13 at most with a cutoff of 600 eV and exact projectors (9 holes, in r²SCAN). Between our thin slabs of one compound, the distance of the substrate's own lines from each other varies by up to about 0.4 eV (0.7 in SrTiO₃). No shift of a surface species from a free molecule was checked against measurements, and such a one also has the error of the face's vacuum level. The lines are for this coverage, and include the field of the species in the other cells. In three PBEsol tests outside metals, a quarter of the coverage moved a line by 0.14 to 0.37 eV, or 14 to 27% of the species' change to the vacuum level. A line also depends on its structure: bonds 0.02 Å shorter moved one molecule's Hf 4f by 0.22 eV.", "substrate": {"about": "Its own lines are of a hole on one atom near the clean slab's middle, which is only 5 Å under its outermost atoms, moved by their initial-state shifts to the mean of that element's atoms there.", "binding_energy_eV": {"Al 2p3/2": {"r²SCAN": 81.18, "HSE06": 81.2, "PBEsol": 80.92}, "O 1s": {"r²SCAN": 537.72, "HSE06": 537.72, "PBEsol": 537.74}}, "standard_deviation_of_those_atoms'_levels_in_r²SCAN_eV": {"Al": 0.41, "O": 0.36}, "electronic_permittivity_in_the_slab's_middle_in_r²SCAN": 2.7, "change_of_the_vacuum_level_from_the_clean_face's_in_r²SCAN_eV": -1.51}, "lines": [{"line": "Si 2p3/2", "atom": "Si1", "which_is": "Si in SiH3(NiPr2), bonded to 3 H and N", "atoms_like_it_with_itself": 1, "bond_lengths_ang": {"H": [1.47, 1.47, 1.48], "N": [1.81]}, "height_over_the_clean_face's_outermost_heavy_atom_ang": 0.7, "binding_energy_eV": {"r²SCAN": 107.79, "HSE06": 107.87, "PBEsol": 107.69}, "shifts": [{"from": "free SiH3(NiPr2)'s Si bonded to 3 H and N", "eV": {"r²SCAN": 1.38, "HSE06": 1.42, "PBEsol": 1.3}, "initial-state_part_in_r²SCAN_eV": 2.25, "final-state_part_in_r²SCAN_eV": -0.87}], "in_r²SCAN": {"bader_charge_without_and_with_the_hole_e": [2.71, 1.95], "species'_gain_of_bader_electrons_with_the_hole": 0.1, "correction_for_the_hole's_images_already_included_eV": 3.11}}, {"line": "N 1s", "atom": "N2", "which_is": "N in SiH3(NiPr2), bonded to 2 C and Si, and to Al of the surface", "atoms_like_it_with_itself": 1, "bond_lengths_ang": {"C": [1.54, 1.55], "Si": [1.81], "surface Al": [2.12]}, "height_over_the_clean_face's_outermost_heavy_atom_ang": 0.6, "binding_energy_eV": {"r²SCAN": 405.95, "HSE06": 406.06, "PBEsol": 406.04}, "shifts": [{"from": "free SiH3(NiPr2)'s N bonded to 2 C and Si", "eV": {"r²SCAN": 2.32, "HSE06": 2.4, "PBEsol": 2.23}, "initial-state_part_in_r²SCAN_eV": 3.42, "final-state_part_in_r²SCAN_eV": -1.1}], "in_r²SCAN": {"bader_charge_without_and_with_the_hole_e": [-1.55, -1.34], "species'_gain_of_bader_electrons_with_the_hole": 0.12, "correction_for_the_hole's_images_already_included_eV": 3.12}}, {"line": "C 1s", "atom": "C3", "which_is": "C in SiH3(NiPr2), bonded to H, 2 C and N", "atoms_like_it_with_itself": 2, "bond_lengths_ang": {"H": [1.09], "C": [1.53, 1.53], "N": [1.55]}, "height_over_the_clean_face's_outermost_heavy_atom_ang": 1.2, "binding_energy_eV": {"r²SCAN": 292.35, "HSE06": 292.45, "PBEsol": 292.35}, "shifts": [{"from": "free SiH3(NiPr2)'s C bonded to H, N and 2 C", "eV": {"r²SCAN": 0.99, "HSE06": 1.05, "PBEsol": 0.92}, "initial-state_part_in_r²SCAN_eV": 1.82, "final-state_part_in_r²SCAN_eV": -0.83}], "in_r²SCAN": {"bader_charge_without_and_with_the_hole_e": [0.28, -0.74], "species'_gain_of_bader_electrons_with_the_hole": 0.09, "range_of_the_like_atoms'_initial-state_shifts_from_this_one_eV": [0.0, 0.25], "correction_for_the_hole's_images_already_included_eV": 3.16}}, {"line": "C 1s", "atom": "C4", "which_is": "C in SiH3(NiPr2), bonded to 3 H and C", "atoms_like_it_with_itself": 4, "bond_lengths_ang": {"H": [1.09, 1.09, 1.09], "C": [1.53]}, "height_over_the_clean_face's_outermost_heavy_atom_ang": 1.3, "binding_energy_eV": {"r²SCAN": 291.19, "HSE06": 291.23, "PBEsol": 291.14}, "shifts": [{"from": "free SiH3(NiPr2)'s C bonded to 3 H and C", "eV": {"r²SCAN": 0.89, "HSE06": 0.92, "PBEsol": 0.8}, "initial-state_part_in_r²SCAN_eV": 1.6, "final-state_part_in_r²SCAN_eV": -0.71}], "in_r²SCAN": {"bader_charge_without_and_with_the_hole_e": [0.04, -1.09], "species'_gain_of_bader_electrons_with_the_hole": 0.07, "range_of_the_like_atoms'_initial-state_shifts_from_this_one_eV": [-0.04, 0.21], "correction_for_the_hole's_images_already_included_eV": 3.17}}, {"line": "Al 2p3/2", "atom": "Al5", "which_is": "surface Al bonded to F and 3 O, and to N of the species", "atoms_like_it_with_itself": 1, "bond_lengths_ang": {"F": [1.8], "O": [1.83, 1.88, 1.96], "species N": [2.12]}, "height_over_the_clean_face's_outermost_heavy_atom_ang": -1.5, "binding_energy_eV": {"r²SCAN": 81.9, "HSE06": 81.92, "PBEsol": 81.58}, "shifts": [{"from": "the substrate's own line", "eV": {"r²SCAN": 0.72, "HSE06": 0.72, "PBEsol": 0.65}, "initial-state_part_in_r²SCAN_eV": 0.82, "final-state_part_in_r²SCAN_eV": -0.1}], "in_r²SCAN": {"bader_charge_without_and_with_the_hole_e": [2.5, 2.86], "correction_for_the_hole's_images_already_included_eV": 2.9}}], "agreement_of_the_functionals": {"shifts_whose_sign_they_agree_on": 5, "shifts_whose_sign_they_disagree_on": 0, "their_mean_span": "0.12 eV, or 9% of the shifts' mean size"}, "clean_face's_top_atoms'_binding_energies_in_r²SCAN_eV": ["Al bonded to 2 F and 2 O, 1.0 Å deep: 81.18", "Al bonded to 2 F and 2 O, 2.4 Å deep: 81.94", "Al bonded to 2 F and 3 O, 1.5 Å deep: 81.08", "Al bonded to F and 4 O, 2.0 Å deep: 82.10", "Al bonded to 4 O and 2 F, 2.7 Å deep: 81.97", "Al bonded to 4 O, 2.9 Å deep: 80.53", "Al bonded to 4 O, 2.7 Å deep: 81.53"], "structure": {"about": "In Å, with z along the outward normal. The atoms with lines are numbered, and the rest of the species and the slab's nearest atoms follow.", "cell_ang": [[10.363, 0.0, 0.0], [-0.074, 10.699, 0.0], [0.0, 0.0, 25.0]], "atoms": ["Si1 0.00 0.00 0.00", "N2 1.61 -0.83 -0.11", "C3 2.67 0.15 0.46", "C4 4.04 -0.51 0.60", "Al5 2.02 -1.08 -2.17", "H -0.54 -0.10 1.38", "H -0.93 -0.71 -0.90", "H 0.19 1.40 -0.40", "C 2.29 0.89 1.74", "C 1.59 -2.20 0.59", "C 1.64 -2.16 2.12", "C 0.39 -3.04 0.19", "H 4.15 -1.06 1.53", "H 4.28 -1.19 -0.22", "H 4.79 0.27 0.59", "H 2.73 0.93 -0.29", "H 2.20 0.26 2.62", "H 1.38 1.48 1.63", "H 3.09 1.61 1.92", "H 2.50 -2.70 0.25", "H 0.79 -1.62 2.53", "H 2.55 -1.75 2.52", "H 1.57 -3.19 2.46", "H 0.22 -3.09 -0.88", "H 0.56 -4.06 0.54", "H -0.52 -2.68 0.67", "F 3.43 0.02 -2.04", "O 0.59 -2.06 -2.78", "O 3.11 -2.60 -2.38", "O 0.93 0.35 -2.94", "F 2.64 3.17 -1.06", "F 2.74 -4.94 -0.69", "O 3.08 -0.78 -4.39", "O -2.10 -0.18 -3.02", "Al -0.41 -0.74 -3.45", "Al 3.84 -4.10 -1.71", "F 5.25 -3.74 -0.92", "O 1.26 -5.02 -2.75", "Al 1.08 -3.52 -3.62", "Al 3.95 -2.39 -4.11", "Al 4.38 0.24 -3.55", "F -2.08 -8.14 -2.13", "O 5.34 -1.28 -3.36", "Al 1.50 1.75 -3.86", "O 1.04 3.28 -3.16", "O -2.38 -2.84 -3.20", "O 2.49 -3.46 -4.70", "F 5.85 1.17 -2.69", "F -1.30 -5.68 -2.78"]}, "run_times": ["the ground state of a slab in VASP, in PBEsol and then r²SCAN and then HSE06, with its answer to a field (128 atoms): 1,461 s on 16 vCPUs (AMD EPYC).", "a core hole of a slab in VASP, in PBEsol and then r²SCAN and then HSE06, 5 runs (128 atoms): 440 to 868 s each on 16 vCPUs (AMD EPYC, Intel Xeon)."]}